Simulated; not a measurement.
{"formula": "NbVCu2Ge4", "space_group": "P4mm", "property": "magnetic ground state among collinear orders", "method": {"name": "r²SCAN", "program": "dft", "known_error": "On metals of V to Ni other than oxides and halides in our tests, it told rightly whether a magnet has a net moment or is an antiferromagnet in 82 of 96, made strong magnets' net moments 14% too large on average, and gave moments to 13 of 22 that have no magnetic order. Its competing phases and elements may have used any of our builds. Put on one zero, their energies agreed within 0.13 meV per atom in nine of ten, but about one magnetic run in fifty ended in another state."}, "notes": ["The moments are spins alone, and a site's is that within a sphere whose radius is about 0.4 of its atom's shortest bond.", "Plain r²SCAN's moments in the antiferromagnetic metals that we tested were about right where the measured ones are large, but 1 to 2 μB too high where those are about 2 μB or less. Plain r²SCAN also gives moments, small or large, to many metals that have no magnetic order."], "caution": "Some of these results are doubtful; see the notes after them.", "values": {"magnetic_order": "antiferromagnetic", "kind_of_order_is_decided_in_this_method": false, "net_moment_μB_per_formula_unit": 0.0, "site_moments_μB": {"V": [0.25, -0.25]}, "list_of_orders": [{"order": "the ground state's order (spins opposed in all of the V–V pairs at 8.80 Å)", "energy_meV_per_magnetic_atom": -0.8}, {"order": "parallel spins", "energy_meV_per_magnetic_atom": 0}, {"order": "no moments", "energy_meV_per_magnetic_atom": 0.6}]}, "structure": {"cell": {"a": 3.637, "c": 8.797}, "sites": [["Nb", "1a", 0, 0, 0], ["V", "1b", 0.5, 0.5, 0.4516], ["Cu", "2c", 0.5, 0, 0.7178], ["Ge", "1a", 0, 0, 0.5315], ["Ge", "1b", 0.5, 0.5, 0.9064], ["Ge", "2c", 0.5, 0, 0.233]], "relaxed_in": "r²SCAN", "starting_structure": "a calculated one from the Open Quantum Materials Database"}, "ground_state": {"method": "r²SCAN", "program": "dft", "energy_above_hull_meV_per_atom": 36}, "notes_on_the_results": {"notes": ["By their coarse meshes of k-points, the list's energies can be several meV off.", "The magnetic order is undecided, since the lowest states are too close to rank with confidence. The values are for one of them. Spins are parallel out to 8.13 Å, and opposed in all of the V–V pairs at 8.80 Å and in all at 9.52 Å. The spins form alternating (001) layers, 8.8 Å apart. DFT often gives a metal weak moments that the real one lacks, so this one's may not be real.", "This is the lowest state found from seven collinear starts. The list's distances and energies, per V, are from rougher runs with fewer k-points, on the structure relaxed from parallel spins. With the full k-points, and relaxed only where that promised a gain, this state lies 1.1 meV per V below parallel spins. Relaxing this order promised next to no gain, so its structure is the one to which the parallel start relaxed."]}}